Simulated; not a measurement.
{"formula": "CePdIn2", "space_group": "Cmcm", "property": "magnetic ground state among collinear orders", "method": {"name": "r²SCAN", "program": "dft", "known_error": "On compounds of Ce, Yb and the actinides in our tests, it told rightly whether a magnet has a net moment or is an antiferromagnet in 29 of 41, and gave moments to 30 of 43 that have no magnetic order."}, "notes": ["The moments are spins alone, and a site's is that within a sphere whose radius is about 0.4 of its atom's shortest bond.", "r²SCAN leaves the 4f electron of trivalent Ce at the Fermi level, which can make an insulator a metal. A partly filled 4f shell has several states in r²SCAN, and a calculation can end in one that is up to 0.1 eV per atom above the lowest.", "r²SCAN can give a metal moments that are too large, or that the real one lacks, and can choose the wrong order.", "The moment on Ce is the spin alone, without the orbital moment, which opposes the spin and is usually larger."], "caution": "Some of these results are doubtful; see the notes after them.", "structure": {"cell": {"a": 4.666, "b": 10.686, "c": 7.478}, "sites": [["Ce", "4c", 0, 0.079, 0.25], ["Pd", "4c", 0, 0.7952, 0.25], ["In", "8f", 0, 0.3617, 0.0504]], "relaxed_in": "r²SCAN", "starting_structure": "a calculated one from the Materials Project"}, "values": {"magnetic_order": "ferromagnetic", "kind_of_order_is_decided_in_this_method": false, "net_moment_μB_per_formula_unit": 1.31, "magnetisation_T": 0.16, "site_moments_μB": {"Ce": 1.06}, "spin_polarisation_at_fermi_level_percent": -1, "list_of_orders": [{"order": "spins opposed in 1/4 of the Ce–Ce pairs at 4.10 Å, half at 5.73 Å and half at 5.83 Å", "energy_meV_per_magnetic_atom": -92}, {"order": "parallel spins", "energy_meV_per_magnetic_atom": 0}, {"order": "spins opposed in none of the Ce–Ce pairs at 4.10 Å, all at 5.73 Å and all at 5.83 Å", "energy_meV_per_magnetic_atom": 4.3}, {"order": "spins opposed in half of the Ce–Ce pairs at 4.10 Å, half at 5.73 Å and none at 5.83 Å", "energy_meV_per_magnetic_atom": 6.6}, {"order": "spins opposed in all of the Ce–Ce pairs at 4.10 Å, half at 5.73 Å and half at 5.83 Å", "energy_meV_per_magnetic_atom": 7.1}]}, "measured": ["Measured: saturation moment per atom 0.4 μB (powder, 4.2 K, Faraday balance)."], "ground_state": {"method": "r²SCAN", "program": "dft", "energy_above_hull_meV_per_atom": 0}, "notes_on_the_results": {"notes": ["By their coarse meshes of k-points, the list's energies can be several meV off.", "The polarisation is averaged over about 0.1 eV, and is negative since it favours the minority spin.", "Learned potentials relaxed some other structures of this formula and put them higher, and DFT didn't calculate them, so one may still be lower.", "The magnetic order is undecided, since the lowest states are too close to rank with confidence. One of them has opposed spins and no net moment, and the values are for another.", "This is the lowest state found from 11 collinear starts. The list's distances and energies, per Ce, are from rougher runs with fewer k-points, on the structure relaxed from parallel spins. With the full k-points, and relaxed only where that promised a gain, the best other state lies 2.6 meV per Ce higher. The list leaves out further states, from +7.1 up.", "The rougher runs and the final ones disagree by far more than their k-points explain, so they probably reached different fillings of the orbitals. So the differences from parallel spins in the list aren't couplings of the spins, and the order is in doubt."]}}